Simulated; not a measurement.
{"formula": "Fe6Rh5Ir", "space_group": "Immm", "property": "plasma frequency and Fermi velocity", "method": {"name": "r²SCAN", "program": "The DFT code and BoltzTraP2 26.3.1", "known_error": "In our tests on 28 metals, its plasma frequencies missed the measured ones by 13% in the median and were mostly too high, most of all in the magnets Fe and FeSn, at 1.7 and 2.6 times the measured."}, "notes": ["BoltzTraP2 interpolated the bands from 1513 irreducible k-points. The sums over the Fermi surface are at 300 K, without spin–orbit coupling. The plasma frequency is Drude's, unscreened. All electrons are taken to have one mean free path λ, which isn't calculated. Correlations that make electrons heavier are left out.", "These are the figures of the magnetic order that is given, and can change much with that order.", "The remaining notes are on the crystal's structure and ground state.", "r²SCAN puts the magnetic metals Cr, Fe and Co too low in energy beside many of their compounds, so one that has been made can seem unstable, most of all where that element is among its competing phases.", "The magnetic orders were compared without spin–orbit coupling, which is strong on Rh and Ir, and can change which is lowest.", "r²SCAN can give a metal moments that are too large, or that the real one lacks, and can choose the wrong order."], "caution": "The crystal's structure or ground state is in some doubt; see the notes after the results.", "structure": {"cell": {"a": 4.236, "b": 5.988, "c": 12.712}, "sites": [["Fe", "4g", 0, 0.2498, 0], ["Fe", "8l", 0, 0.2501, 0.3334], ["Rh", "2b", 0, 0.5, 0.5], ["Rh", "4i", 0, 0, 0.1671], ["Rh", "4j", 0.5, 0, 0.3326], ["Ir", "2c", 0.5, 0.5, 0]], "relaxed_in": "r²SCAN", "starting_structure": "a calculated one from the Alexandria database"}, "values": {"plasma_frequency_eV": 5.17, "rms_fermi_velocity_1e5_m_per_s": 4.03, "resistivity_times_mean_free_path_1e-16_ohm_m2": 10.9, "lowest_plasma_frequency_eV": 5.08, "highest_plasma_frequency_eV": 5.28, "resistivity_times_mean_free_path_along_best_axis_1e-16_ohm_m2": 9.91, "resistivity_times_mean_free_path_along_worst_axis_1e-16_ohm_m2": 11.6, "spin_polarisation_of_current_percent": 49}, "ground_state": {"method": "r²SCAN", "program": "dft", "energy_above_hull_meV_per_atom": 7, "magnetic_order": "ferromagnetic"}, "notes_on_the_results": {"notes": ["The plasma frequency is 5.28 eV along b, 5.16 along c and 5.08 along a, with a root mean square of 5.17.", "The resistivity times λ is 9.91 × 10⁻¹⁶ Ω m² along b, 11.2 along a and 11.6 along c, with a harmonic mean of 10.9.", "The mean plasma frequency is 4.47 eV for the majority spin and 2.61 eV for the minority spin, which add in squares. In these sums the two spins have 0.08 and 0.77 states per eV and atom, with root-mean-square velocities of 11.6 and 2.14 × 10⁵ m/s. With one relaxation time, the current's spin polarisation is 49%, in favour of the majority spin.", "The remaining notes are on the crystal's structure and ground state.", "The crystal's relaxation moved far from the starting structure."]}, "run_times": {"this_property": ["r²SCAN single point with band energies, 15 runs (12 atoms, 540 k-points, spin-polarised): from 34 s (bands at 160 k-points) to 78 s (bands at 289 k-points) on 16 vCPUs (Intel Xeon), summing to 14 min.", "BoltzTraP2, band interpolation and Boltzmann transport, 4 runs (12 atoms, 18 bands): from 43 s (93 irreducible k-points) to 49 s (1,513 irreducible k-points) on 4 vCPUs (Intel Xeon), summing to 3.0 min.", "Together these used 3.8 vCPU-hours."]}}